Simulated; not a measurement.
{"formula": "In2GeS4", "space_group": "Pnma", "property": "relaxed structure and formation energy", "method": {"name": "r²SCAN", "program": "dft", "known_error": "On compounds other than oxides and halides in our tests, it missed measured formation enthalpies by 0.06 eV per atom and volumes by 1.6% on average. Its competing phases and elements may have used any of our builds. Put on one zero, their energies agreed within 0.13 meV per atom in nine of ten, but about one magnetic run in fifty ended in another state."}, "notes": ["A learned potential took the relaxation's first steps, and DFT finished it. No distortion of lower symmetry was looked for, except any that an order of spins or orbitals brings, so the crystal may be unstable against one.", "The hull is built from a list of measured and predicted phases of these elements, in the same method. Most of those were relaxed by a learned potential and then loosely by DFT, which in a few left the potential's cell as it was.", "A label such as In1 counts that element's sites, in the structure's order.", "Our list of phases has no other structure of this formula, so none was compared."], "values": {"formation_energy_eV_per_atom": -0.591, "energy_above_hull_meV_per_atom": 43, "cohesive_energy_eV_per_atom": 3.52, "band_gap_eV": 0.91, "gap_is_direct": true, "least_direct_gap_eV": 0.91, "density_g_per_cm3": 4.5, "volume_Å3_per_atom": 22.67, "magnetic_order": "none", "dimensions_of_bonding": 3, "is_polar": false, "nearest_neighbours_Å": {"Ge–S": 2.47, "In–S": 2.47}, "neighbours": {"In1": "6 S at 2.57 to 2.75 Å [InS₆ octahedron, angles 82 to 98°]", "In2": "4 S (1 at 2.47, 2 at 2.48 and 1 at 2.53 Å) [InS₄ tetrahedron, angles 103 to 117°]", "Ge": "3 S (1 at 2.47 and 2 at 2.50 Å) [distorted GeS₃ trigonal pyramid]", "S1": "1 In at 2.47 Å and 2 Ge at 2.50 Å", "S2 and S3": "3 In at 2.48 to 2.73 Å", "S4": "1 Ge at 2.47 Å and 3 In (1 at 2.53 and 2 at 2.75 Å)"}, "shortest_distances_of_other_pairs_Å": {"In–In": 3.61, "In–Ge": 3.84, "Ge–Ge": 3.89}, "lowest_mixture_of_other_formulas": [{"formula": "In2S3", "space_group": "I4_1/amd", "share_of_atoms": 0.714, "formation_energy_eV_per_atom": -0.767, "structure_is_from": "the Materials Project"}, {"formula": "GeS2", "space_group": "P2_1/c", "share_of_atoms": 0.214, "formation_energy_eV_per_atom": -0.402, "structure_is_from": "the Materials Project"}, {"formula": "Ge", "share_of_atoms": 0.071}], "energy_above_that_mixture_meV_per_atom": 43}, "structure": {"cell": {"a": 12.707, "b": 3.891, "c": 12.839}, "sites": [["In", "4c", 0.0711, 0.25, 0.0955], ["In", "4c", 0.1247, 0.25, 0.6371], ["Ge", "4c", 0.3189, 0.25, 0.8662], ["S", "4c", 0.0889, 0.25, 0.4478], ["S", "4c", 0.265, 0.25, 0.1877], ["S", "4c", 0.3803, 0.25, 0.4741], ["S", "4c", 0.4673, 0.25, 0.7421]], "relaxed_in": "r²SCAN", "before_relaxation": {"source": "a guess, made by putting other elements into another crystal's structure, and relaxing or resizing it with learned potentials", "space_group": "Pnma", "cell": {"a": 12.604, "b": 3.895, "c": 12.94}, "sites": [["In", "4c", 0.0708, 0.25, 0.0956], ["In", "4c", 0.1248, 0.25, 0.6334], ["Ge", "4c", 0.3199, 0.25, 0.8629], ["S", "4c", 0.0884, 0.25, 0.4452], ["S", "4c", 0.2653, 0.25, 0.1863], ["S", "4c", 0.3793, 0.25, 0.476], ["S", "4c", 0.47, 0.25, 0.7415]]}}, "notes_on_the_results": {"notes": ["Through its 6 S, In1 shares edges with 4 In, and corners with 4 In (In–S–In 113 to 124°) and 2 Ge. Through its 4 S, In2 shares corners with 6 In (In–S–In 103 to 124°) and 3 Ge. Through its 3 S, Ge shares corners with 5 In and 2 Ge (Ge–S–Ge 102°).", "The formation energy is relative to tetragonal In, diamond Ge and orthorhombic S₈.", "The relaxed crystal is itself among the listed phases, one built by analogy with a form of PbIn₂S₄.", "No moments survive from a start with parallel spins.", "The band gap is direct, at Γ.", "At its size, the gap in r²SCAN is typically 20 to 40% too narrow, by our tests, and can be under half the real one."]}, "run_times": {"relaxation_and_ground_state": ["The learned potential PET-MAD, first guess at the structure, which DFT may not use (28 atoms): 12 s on 4 vCPUs (AMD EPYC).", "r²SCAN single point (28 atoms, 20 k-points, spin-polarised): 36 s on 4 vCPUs (AMD EPYC).", "r²SCAN single point (28 atoms, 56 k-points): 10 s on 16 vCPUs (AMD EPYC).", "r²SCAN relaxation (28 atoms, 32 k-points, 7 steps): 29 s on 16 vCPUs (AMD EPYC).", "r²SCAN single point with band energies, 2 runs (28 atoms, 40 k-points): 10 s (bands at 4 k-points) and 21 s (bands at 74 k-points) on 16 vCPUs (AMD EPYC).", "Together these used 22 vCPU-minutes."]}}